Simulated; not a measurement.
{"step": "Rh(EtCp)* → Rh(cyclo[C(CHCH3)CHCHCHCH])* + H*", "covered_by": "N*, 4 in the cell, or 4.0 a nm²", "abbreviations": {"EtCp": "ethylcyclopentadienyl, C7H9"}, "face": "Rh(111)", "about": "Part of a network of reactions for the thermal atomic layer deposition of Rh on itself. The slab was cut from the crystal at rev-vdW-DF2's lattice (a = 3.811 Å), and is 6.6 Å thick, with its lowest 50% of atoms held. In rev-vdW-DF2's tests of this slab with Cl, CO and an adatom, a finer k-mesh than the energies' moved an energy of adsorption by up to 0.01 eV (0.6%), a wider cell (where the site was the same) by 0.04 eV (2.1%), and more held layers by 0.06 eV (3.0%), where the percentages are of those energies' mean size. The clean slab has no moment in rev-vdW-DF2, but r²SCAN+rVV10 has a magnetic state that is 3 meV an atom lower, which isn't used.", "method": "Plane-wave PAW DFT in our DFT code. rev-vdW-DF2 made the structures and vibrations, from starts that learned potentials proposed, and r²SCAN+rVV10, optB88-vdW and RPBE are single points on those structures. optB88-vdW is close kin to rev-vdW-DF2, so their agreement shows little. RPBE has no dispersion, so it binds large fragments too weakly, to the slab and to each other. A star marks what is adsorbed. Energies are electronic, with no zero-point energy unless they say so. PET-MAD ran with D3 dispersion. The slab is Rh64, with its lowest 32 atoms held, in a cell of 1.01 nm² by 25 Å, with a dipole correction. Its k-mesh is 2×2 shifted for structures and 3×3 shifted for energies, which are extrapolated from a Gaussian smearing of 0.2 eV. Each energy had a search for lower electronic states. rev-vdW-DF2's also tested for a magnet, and the other methods have spin only where it found one. In a bond or a structure the slab's atoms are marked (s) and the layer's (l), and z is from the slab's highest atom under the layer alone. Atoms count as bonded within 1.22 times the sum of their covalent radii plus 0.1 Å, and hollows of different stacking aren't told apart. Wavenumbers are with the slab held still, so by the reduced mass the stretch of a bond to one of its atoms is too low, by up to about half where that atom is much the lighter. The layer is held still too, so the stretch of a heavy atom's bond to one of its light atoms can be several times too low. The layer's copies are spectators, and whatever the equation names is added to them. Every structure has that same count, which stay whole on the slab but are arranged anew, and its energy is taken against the layer alone, as its own search arranged it, which needn't be the lowest way. What is added can squeeze the spectators into the rest of a small cell, which can cost more than on a wide face at this coverage. Only a metal atom that is added, bare or in a complex, may bond to spectators, and not if one of its ligands is their like. Any other bond to one counts as another species, and so as another step. Whether such a layer would form, or last at a process's temperature, isn't tested here. Each reactant and product is at its lowest found, in a cell of its own with the whole layer.", "the_layer_alone_in_rev-vdW-DF2": {"copies_by_their_bonds": {"N to 3 Rh": 4}}, "search": "The learned potential PET-MAD began 18 scans and 40 guesses with the bonds half made, tried tops in 80 further arrangements of the spectators, and refined the lowest. DFT tried 3 of its lowest paths, and a lower one may exist. Moves between sites, of the spectators too, are taken to be faster than the step.", "known_errors": ["Against 15 barriers of small molecules on Ru, Rh, Ir and NiAl, derived from measurements (three are those of functionals that match molecular beams, one of them RPBE), the mean absolute error was 0.41 eV (46% of the mean size) in rev-vdW-DF2, 0.50 (55%) in r²SCAN+rVV10, 0.35 (39%) in optB88-vdW and 0.16 (18%) in RPBE. On average rev-vdW-DF2 put the 7 from the gas 0.56 eV (77%) too low, the 5 splittings on the surface 0.29 eV (31%) too low and the 3 recombinations 0.28 eV (22%) too high. In rev-vdW-DF2, 29 differences between them of over 0.2 eV (0.87 on average) were 58% off, and 86% had the right sign. So rev-vdW-DF2 missed our pass mark (0.2 eV and 25%, with differences under 50% off and 85% right in sign). RPBE met it. Trends between faces are barely tested. No measured case had a halogen, a precursor or a large ligand, or was on Mo or a silicide.", "In all 26 whole reactions that were checked against tabulated enthalpies (of metal halides, carbonyls and RuO₄), all four methods put the way from the gaseous precursor to the film too far uphill, by a mean 1.6 to 1.9 eV a molecule (47% to 57% of the mean size). Their spread doesn't show this error, and how it's shared among the steps is unknown.", "That check is of clean faces. Among spectators only two values were checked, water's binding among O on Ru and CO's barrier to burning among O on Rh (with 0.44 of a layer, against the measured 0.5), and the mean absolute error was 0.18 eV (20% of the mean size) in rev-vdW-DF2, 0.33 (37%) in r²SCAN+rVV10, 0.18 (21%) in optB88-vdW and 0.27 (30%) in RPBE. These are too few for a pass.", "A lower arrangement may exist. A fragment that is no step's reactant has seldom had such a start.", "Of 161 random states and tops on covered faces, a search twice as long from another seed found one lower by over 0.1 eV for 29 (18%), by 1.12 eV at most, and only a higher one for 25. It found one for 1 of the 2 that had none.", "In 14 random cases with no spin in the narrower cells, VASP's r²SCAN+rVV10 gave the saddles' heights over their two ends within 0.008 eV of this program's on average (1.0% of their mean size), and 0.04 eV at worst."], "outcome": "The top is a saddle that was converged on DFT's forces, with a negative curvature along its mode. DFT relaxations from its two sides gave the structures before and after it. Those could stop at 0.05 eV/Å, so either may be a shelf and no true minimum.", "top_above_the_reactants_eV": {"covered": {"rev-vdW-DF2": 1.03, "r²SCAN+rVV10": 0.99, "optB88-vdW": 1.13, "RPBE": 1.42, "range": "0.43 eV, 38% of their mean size (0.14 eV without RPBE)"}, "clean": {"rev-vdW-DF2": 0.82, "r²SCAN+rVV10": 0.79, "optB88-vdW": 0.92, "RPBE": 1.18}}, "top_above_the_products_eV": {"covered": {"rev-vdW-DF2": 0.65, "r²SCAN+rVV10": 0.69, "optB88-vdW": 0.69, "RPBE": 0.61, "range": "0.08 eV, 12% of their mean size (0.04 eV without RPBE)"}, "clean": {"rev-vdW-DF2": 1.1, "r²SCAN+rVV10": 1.26, "optB88-vdW": 1.0, "RPBE": 0.6}}, "reaction_energy_eV": {"covered": {"rev-vdW-DF2": 0.38, "r²SCAN+rVV10": 0.29, "optB88-vdW": 0.44, "RPBE": 0.82, "range": "0.53 eV, 110% of their mean size (0.15 eV without RPBE)", "signs": "agree"}, "clean": {"rev-vdW-DF2": -0.28, "r²SCAN+rVV10": -0.47, "optB88-vdW": -0.08, "RPBE": 0.58}}, "rise_of_the_top_from_the_clean_face_eV": {"rev-vdW-DF2": -0.14, "r²SCAN+rVV10": -0.13, "optB88-vdW": -0.15, "RPBE": -0.05, "range": "0.10 eV, 85% of their mean size (0.02 eV without RPBE)", "signs": "agree"}, "rates": {"about": "By transition-state theory, at kT/h over the highest in free energy of the top and the two sides, with no tunnelling, diffusion or count of equivalent paths. Where two fragments meet, a constant is per site, and is to be multiplied by both coverages. The adsorbate's atoms vibrate harmonically on a rigid slab, with imaginary modes and those under 50 cm⁻¹ raised to that, which understates the entropy of what is loosely bound. They leave out the layer's own vibrations and the entropy of its arrangements.", "°C": [200, 300, 400], "forward": {"rev-vdW-DF2_zero_point_change_to_the_top_eV": -0.19, "rev-vdW-DF2_prefactor_over_the_top_at_300_°C_per_s": "1.3e+12", "log10_rate_constant_per_s": {"rev-vdW-DF2": [3.1, 4.7, 5.9], "r²SCAN+rVV10": [3.6, 5.1, 6.2], "optB88-vdW": [2.1, 3.9, 5.2], "RPBE": [-1.1, 1.3, 2.9], "range": [4.7, 3.8, 3.3], "range_without_RPBE": [1.5, 1.2, 1.0]}}, "backward": {"rev-vdW-DF2_zero_point_change_to_the_top_eV": -0.04, "rev-vdW-DF2_prefactor_over_the_top_at_300_°C_per_s": "1.6e+13", "log10_rate_constant_per_s": {"rev-vdW-DF2": [6.6, 7.8, 8.7], "r²SCAN+rVV10": [6.1, 7.4, 8.3], "optB88-vdW": [6.2, 7.5, 8.4], "RPBE": [7.0, 8.2, 9.0], "range": [0.9, 0.8, 0.7], "range_without_RPBE": [0.5, 0.4, 0.4]}}}, "in_rev-vdW-DF2": {"apart": {"Rh(EtCp)*": "Rh to 3 Rh; Rh to a spectator's N", "Rh(cyclo[C(CHCH3)CHCHCHCH])*": "Rh to 3 Rh; C to 1 Rh; Rh to a spectator's N", "H*": "H to 3 Rh"}, "along_the_path": {"before": {"eV_against_the_top_on_the_structures_mesh": -0.78, "parting_C6–H8_Å": 1.11, "bonded": "Rh to 3 Rh; Rh to a spectator's N"}, "top": {"eV_against_the_top_on_the_structures_mesh": 0.0, "parting_C6–H8_Å": 1.58, "bonded": "Rh to 3 Rh; C to 1 Rh; H to 2 Rh; Rh to a spectator's N"}, "after": {"eV_against_the_top_on_the_structures_mesh": -0.38, "parting_C6–H8_Å": 2.43, "bonded": "Rh to 3 Rh; C to 1 Rh; H to 3 Rh; Rh to a spectator's N"}}, "at_the_top": {"bonds_to_the_slab_Å": {"Rh1–Rh(s)": [2.65, 2.67, 2.8], "C6–Rh(s)": [2.36], "H8–Rh(s)": [1.68, 1.94]}, "own_bonds_Å": {"C2–C6": 1.53, "Rh1–C9": 2.17, "C6–C9": 1.48, "Rh1–C10": 2.23, "C9–C10": 1.44, "Rh1–C12": 2.24, "C10–C12": 1.43, "Rh1–C14": 2.22, "C12–C14": 1.44, "Rh1–C16": 2.17, "C9–C16": 1.45, "C14–C16": 1.43}, "bader_charge_e": 0.48, "bader_charges_e": {"Rh1": 0.49, "C2": 0.02, "C6": -0.07, "C9": -0.06, "C10": -0.1, "C12": -0.07, "C14": -0.07, "C16": -0.08}, "work_function_eV": {"the_layer_alone": 5.8, "with_it": 4.21}, "wavenumbers_cm-1": "816i 55 78 90 125 155 181 190 205 233 266 324 349 429 481 542 551 637 658 790 802 804 853 873 880 903 961 1005 1015 1031 1038 1067 1179 1227 1271 1320 1342 1351 1386 1418 1419 1433 1601 2894 2953 2970 3006 3124 3133 3143 3153", "to_the_nearest_spectators_Å": ["Rh1–N(l) 1.92", "H3–N(l) 2.87", "Rh1–N(l) 4.38"], "structure_Å": "Rh1 0.00 0.00 2.13; C2 0.90 4.36 3.04; H3 1.98 4.17 3.06; H4 0.71 5.27 2.46; H5 0.56 4.55 4.08; C6 0.11 3.19 2.46; H7 -0.97 3.42 2.42; H8 1.14 3.03 1.28; C9 0.33 1.89 3.15; C10 1.56 1.15 3.24; H11 2.51 1.45 2.80; C12 1.31 -0.06 3.95; H13 2.03 -0.85 4.14; C14 -0.07 -0.07 4.35; H15 -0.57 -0.86 4.91; C16 -0.68 1.12 3.85; H17 -1.73 1.42 3.97; Rh(s) -0.05 -1.77 -0.04; Rh(s) -1.40 0.64 -0.05; Rh(s) 1.33 0.59 -0.08; Rh(s) -0.08 2.95 0.12; Rh(s) 2.60 2.89 0.01; N(l) -1.32 -0.94 1.11; N(l) 3.99 3.68 1.07; N(l) 2.66 -3.31 1.05"}}, "notes": ["Rh(cyclo[C(CHCH3)CHCHCHCH])* is bound differently on the clean face (Rh to 3 Rh; C to 1 Rh (×5)), so the two faces' values are of unlike states."], "run_times": ["a search for a fragment's layers with the learned potential PET-MAD (84 atoms): 974 s on 16 vCPUs (AMD EPYC).", "anneals by molecular dynamics, and relaxations with a learned potential, and not DFT (68 atoms): 95 s on one shared H100.", "relaxations with a learned potential, and not DFT (68 atoms): 1 s on one shared H100.", "rev-vdW-DF2 relaxation of a slab in our DFT code, 4 runs (68 atoms): 28 to 37 s each on 16 vCPUs (AMD EPYC).", "rev-vdW-DF2 single point on a slab in our DFT code, with a search for lower electronic states, 4 runs (68 to 85 atoms): 26 to 581 s each on 16 vCPUs (AMD EPYC, Intel Xeon).", "a search for a fragment's poses with the learned potential PET-MAD (81 atoms): 461 s on 16 vCPUs (AMD EPYC).", "a search for a step's saddles with the learned potential PET-MAD, 2 runs (81 to 85 atoms): 447 to 1,577 s each on 16 vCPUs (AMD EPYC, Intel Xeon).", "a search for a fragment's poses among spectators with the learned potential PET-MAD (85 atoms): 492 s on 16 vCPUs (Intel Xeon).", "rev-vdW-DF2 search for a saddle and its ends in our DFT code, with the learned potential PET-MAD choosing the steps (85 atoms): 823 s on 16 vCPUs (AMD EPYC).", "r²SCAN+rVV10 single point on a slab in our DFT code, with a search for lower electronic states, 2 runs (68 to 85 atoms): 151 to 519 s each on 16 vCPUs (AMD EPYC, Intel Xeon).", "optB88-vdW single point on a slab in our DFT code, with a search for lower electronic states, 2 runs (68 to 85 atoms): 47 to 60 s each on 16 vCPUs (AMD EPYC, Intel Xeon).", "RPBE single point on a slab in our DFT code, with a search for lower electronic states, 2 runs (68 to 85 atoms): 57 to 93 s each on 16 vCPUs (Intel Xeon).", "rev-vdW-DF2 force constants of an adsorbate by finite differences in our DFT code, 3 runs (85 atoms): 550 to 1,494 s each on 16 vCPUs (AMD EPYC, Intel Xeon)."]}